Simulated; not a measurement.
{"formula": "La8RhZn2", "space_group": "C2/m", "property": "Bader charges", "method": {"name": "r²SCAN, with Bader's analysis of the density", "program": "our DFT code", "known_error": "In our tests on over 100 crystals, our DFT code's and VASP's mean charges of an element differed by 0.01 e in the median, and by about 0.3 e at most, in perchlorates, where our DFT code's match a calculation with all the electrons."}, "notes": ["Sites are numbered by element in the order of the structure's list, and are given only where an element's atoms differ by 0.05 e or more.", "A Bader charge is not an oxidation state: in a salt it's usually smaller, and in an alloy it also counts how the atoms share the space.", "Our own script averages the atoms' charges, and gives any maximum of the density on a bond between two like atoms of a non-metal or metalloid to those atoms.", "Electrons between the atoms, as in an electride, count as an atom's unless the density has a maximum there."], "structure": {"cell": {"a": 18.572, "b": 5.302, "c": 6.904, "beta": 100.19}, "sites": [["La", "4i", 0.0881, 0, 0.4304], ["La", "4i", 0.1561, 0, 0.9475], ["La", "4i", 0.2976, 0, 0.6904], ["La", "4i", 0.4714, 0, 0.2064], ["Rh", "2a", 0, 0, 0], ["Zn", "4i", 0.3033, 0, 0.2541]], "relaxed_in": "r²SCAN", "starting_structure": "a calculated one from the Alexandria database"}, "values": {"mean_charges_e": {"La": 0.67, "Rh": -2.16, "Zn": -1.6}, "charges_of_unlike_sites_e": {"La1": 0.44, "La2": 0.8, "La3": 0.73, "La4": 0.72}, "mean_basin_volumes_Å3": {"La": 29.9, "Rh": 33.2, "Zn": 31.1}}, "ground_state": {"method": "r²SCAN", "program": "our DFT code", "energy_above_hull_meV_per_atom": 39, "magnetic_order": "none"}, "run_times": {"this_property": ["Our DFT code, r²SCAN single point with Bader charges (11 atoms, 288 k-points): 22 s on 16 vCPUs (AMD EPYC)."]}}